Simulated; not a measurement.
{"formula": "Lu2WO6", "space_group": "P2_12_12_1", "property": "point defect", "of": {"defect": "C on O's site", "site": ["O", "4a", 0.1778, 0.6381, 0.8182]}, "method": {"name": "HSE06 supercell at one k-point, with the atoms held where r²SCAN left them after a search in PBEsol, and corrected for its size", "program": "VASP 6.6.1, with our DFT code for the band gap and the permittivities, and pydefect 0.10.1 for the correction"}, "notes": ["In such a compound of W, HSE06's gap may be too wide as well as too narrow, and the levels' depths err with it.", "The remaining notes are on the crystal's structure and ground state.", "In a wide-gap oxide of Ti, V, Nb, Ta, Mo or W, the gap in r²SCAN is typically 0 to 15% below the measured edge of absorption, by our tests.", "With spin–orbit coupling a gap in r²SCAN is usually too narrow, so it needn't be nearer the real one than the gap without."], "caution": "Some of these results are doubtful; see the notes after them.", "structure": {"cell": {"a": 5.135, "b": 8.94, "c": 9.753}, "sites": [["Lu", "4a", 0.0147, 0.1038, 0.4674], ["Lu", "4a", 0.04, 0.2194, 0.8736], ["W", "4a", 0.0376, 0.4948, 0.3448], ["O", "4a", 0.09, 0.8421, 0.032], ["O", "4a", 0.1778, 0.6381, 0.8182], ["O", "4a", 0.1776, 0.9543, 0.302], ["O", "4a", 0.1975, 0.6412, 0.2345], ["O", "4a", 0.2345, 0.1155, 0.0699], ["O", "4a", 0.2468, 0.5896, 0.4955]], "relaxed_in": "r²SCAN", "starting_structure": "a calculated one from the Alexandria database"}, "values": {"host_band_gap_eV": 4.97, "stable_charges": [4, 1, 0, -2], "further_charges_may_be_stable": true, "transition_levels": [{"charges": "+4/+1", "above_valence_band_eV": 2.81, "below_conduction_band_eV": 2.15}, {"charges": "+1/0", "above_valence_band_eV": 3.3, "below_conduction_band_eV": 1.67}, {"charges": "0/-2", "above_valence_band_eV": 3.38, "below_conduction_band_eV": 1.58}]}, "ground_state": {"method": "r²SCAN", "program": "our DFT code", "energy_above_hull_meV_per_atom": 25, "magnetic_order": "none"}, "notes_on_the_results": {"notes": ["Charges from +4 to −2 were calculated, in a supercell of 72 atoms whose images lie 10.3 Å apart. There, at one mean-value k-point, away from Γ, VASP relaxed 23 defect structures with PBEsol, and then, with r²SCAN, the best at each charge that the defect held. A relaxation stops, often at its first step in the second functional, once it is predicted to gain under 4 meV more in the first or 8 meV in the second, and that gain is counted. One that runs out of steps may have up to 50 meV left. The size correction (after Kumagai and Oba) uses a static permittivity of 17.1 to 19.3 by axis. Of three sites it is on the one that is lowest at a charge of −2, by 0.25 and 0.63 eV in PBEsol. Its other charges were started only there, and on another site its levels may differ. Of the six sites that O has, only three were calculated.", "VASP then ran HSE06 on seven of the defect's structures and on the perfect cell, with the atoms held. Those are the states that were stable in r²SCAN or might become so, and the hybrid hasn't tested any other charge. The valence-band top is the perfect cell's highest level, moved by r²SCAN's step from its k-point to the true top, and the gap of 5.0 eV is HSE06's by our DFT code. These values leave out spin–orbit coupling, which narrows the ground state's gap by 0.15 eV.", "As the Fermi level rises through the gap, the defect's charge goes from +4 to +1, then 0, then −2. (+4/+1) lies 2.81 eV above the valence-band top and 2.15 eV below the conduction-band bottom. It takes more than one electron at once (negative U), and there the charge +3 lies 0.02 eV higher and +2 lies 0.12 eV higher. (+1/0) lies 3.30 eV above the valence-band top and 1.67 eV below the conduction-band bottom. (0/−2) lies 3.38 eV above the valence-band top and 1.58 eV below the conduction-band bottom. It takes more than one electron at once (negative U), and there the charge −1 lies 0.19 eV higher.", "Counting from the valence-band top, the study from r²SCAN's energies, in the same gap, has (+4/+1) at 2.66 eV; (+1/0) at 3.28 eV; (0/−2) at 3.28 eV.", "At a charge of −2, it has 1 W at 1.80 Å and 2 Lu at 2.30 to 2.44 Å, where O had 1 W at 1.90 Å and 2 Lu at 2.30 to 2.33 Å, and lies 0.3 Å off the site. At a charge of 0, it has 1 O at 1.58 Å, 1 W at 1.88 Å and 1 Lu at 2.44 Å, where O had 1 W at 1.90 Å and 2 Lu at 2.30 to 2.33 Å (of which 1 Lu is now 2.60 Å away), and lies 0.6 Å off the site. At a charge of +1, with one unpaired electron and 70% of the atoms' spin on one C, one W and one O, it has 1 O at 1.33 Å, 1 W at 2.00 Å and 1 Lu at 2.43 Å, where O had 1 W at 1.90 Å and 2 Lu at 2.30 to 2.33 Å (of which 1 Lu is now 2.58 Å away), and lies 0.5 Å off the site, and one O atom has moved 1.1 Å towards the defect's site. At a charge of +4, it has 2 O at 1.28 Å and 1 W at 2.03 Å, where O had 1 W at 1.90 Å and 2 Lu at 2.30 to 2.33 Å (of which 2 Lu are now 2.87 to 3.77 Å away), and lies 1.4 Å off the site, and one O atom has moved 1.5 Å towards the defect's site.", "At a charge of +3, HSE06 leaves a force of 1.7 eV/Å, net of any in the perfect cell, on an atom of a localised state that misses being stable by 0.02 eV, so that state might gain up to some tenths of an eV by relaxing.", "No charge more positive than +4 was calculated, though it may reach one, so a level may be missing. Only the nearest neighbours are listed, so longer bonds may be left out.", "The remaining notes are on the crystal's structure and ground state.", "The crystal lies 25 meV per atom above another structure of this formula, a measured one (COD 7712111) in space group P2/c.", "The ground state's band edges weren't searched for again with spin–orbit coupling, so its gap with that may be too wide."], "on_the_method": {"known_error": "Only two deep acceptors' levels were checked, which were 0.06 and 0.13 eV deeper than measured."}}, "run_times": {"this_property": ["Our DFT code, r²SCAN single point (36 atoms, 24 k-points): 34 s on 4 vCPUs (AMD EPYC).", "Our DFT code, HSE06 single point with band energies (36 atoms, 18 k-points, bands at 3 k-points): 5.7 min on 16 vCPUs (AMD EPYC).", "Our DFT code, r²SCAN single point with band energies (36 atoms, 54 k-points, bands at 4 k-points): 16 s on 16 vCPUs (AMD EPYC).", "Our DFT code, r²SCAN DFPT Γ-point phonons, permittivity and Born charges with their ground state (36 atoms, 24 k-points, further k-points of its own for the field's response): 3.0 min on 16 vCPUs (AMD EPYC).", "pydefect, finite-size charge corrections, 32 runs: 2 to 3 s each on 4 vCPUs, summing to 76 s.", "Its runs, timed or not, include those on the perfect crystal, and the semilocal search for the defect's structures."]}}